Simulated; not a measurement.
{"material": "amorphous SiO₂/largely crystalline HfO₂ with an oxide layer of 50% Ge and 50% Pm", "family": "dipole layers between amorphous silica and largely crystalline hafnia", "design": {"dopant": "Pm", "codopant": "Ge", "share": 50}, "added_cations_1e14_per_cm2": {"Ge": 3.63, "Pm": 3.63}, "method": "Learned potentials made this structure. NEP89 quenched the two films, and PET-MAD relaxed them, and then, with every mass set to 25 u, melted the middle of the stack at 5000 K, held it at 3200 K for 4.5 ps, cooled it to 1400 K in 9 ps and then to 100 K, and relaxed it. r²SCAN in our DFT code at 500 eV (PAW, Γ point, dipole correction) then relaxed it for up to 12 steps, towards 0.12 eV/Å. Atoms tagged 0 stayed where the potentials put them, and those tagged 2 moved as one body. The undoped stacks' and crystalline oxides' values were calculated beforehand in our DFT code, with the same PAW files. A threshold shift is the vacuum step of a blank, which is the same stack with a layer of HfO₂, less this stack's. The learned potential is poor for open 4f shells, so it melted La in place of Pm, and only the DFT relaxation tells the two apart. There Pm is trivalent, with its 4f electrons held in the core, so their levels are left out of the gap.", "check_against_measurements": "This method missed its check: for six elements, differences between mean shifts were 0.32 V off, where 0.25 was allowed and predicting no change gives 0.44. That supports a large change's direction, and not its size. The other quantities are unchecked. No measured shift was compared for Ge. No measured shift was compared for Pm.", "limits": "There is no silicon channel, gate metal or fixed charge, and the layer was put at the interface by hand. The potentials have no explicit long-range electrostatics. PET-MAD's energies favour large dipoles more than r²SCAN's do, so it probably exaggerates differences between layers. The slab's free faces can set its gap. The melt's height is fixed by an assumed volume for each oxide, which the added thickness mostly repeats.", "note": "This is one small glass. Its step scatters from glass to glass by 0.6 to 1.2 V, depending on the layer, so only the mean of many is a prediction. A state's shares are as our DFT code divides it among the atoms, and another division would give other shares.", "caution": "Some of these results are doubtful; see the notes after them.", "zero_of_the_shifts": "The blank only adds HfO₂ to HfO₂, which should shift nothing, yet its vacuum step lies 0.26 ± 0.05 V from that of the stack with no layer, for an unknown cause. So the zero of these shifts is unsure by about that much, and those from the blank were mostly more negative than the measured ones. This layer's mean shift is negative from the blank and positive from the stack with no layer, so the calculation doesn't show which way it moves a threshold.", "threshold_shift_of_all_cells_V": {"mean": -0.233, "standard_error": 0.072, "cells": 126, "mean_from_the_stack_with_no_layer": 0.036}, "r2SCAN": {"vacuum_step_hafnia_less_silica_eV": -1.705, "slab_gap_eV": 3.886, "highest_filled_state_shares": {"O": 0.97, "Si": 0.02, "Hf": 0.0, "Ge": 0.01, "Pm": 0.0}, "lowest_empty_state_shares": {"O": 0.45, "Si": 0.0, "Hf": 0.47, "Ge": 0.07, "Pm": 0.01}, "threshold_shift_V": 0.079, "largest_force_left_eV_per_angstrom": 0.239, "dopants": {"Ge": {"effective_coordination_number": 4.4, "oxygen_bond_angstrom": 1.795, "share_of_its_oxygens_on_Si": 0.12, "share_of_its_oxygens_on_Hf": 0.62}, "Pm": {"effective_coordination_number": 4.81, "oxygen_bond_angstrom": 2.338, "share_of_its_oxygens_on_Si": 0.33, "share_of_its_oxygens_on_Hf": 0.67}}, "Si_O_Si_bridges": 41, "oxygens_on_one_Si": 14, "O_O_bonds": 0}, "structure_from_the_learned_potentials": {"cell_angstrom": [10.5, 10.5, 29.0], "elements": "O Si O O O O O O O O O O O Si Si Si O O Si Si O O O O Si Si O Si Si O Si O Si O O O O Si O Si Si O O O Si O O O O O Si O O O O O O O Si O Si O Si O O Si Si Si Si O O O O Hf O O O Hf O O O Hf O O Hf O O Hf Hf O O Hf O O O O Hf O O O O Hf Hf O Hf O Hf Hf O Hf O O O Hf O O Hf O O Hf O O O Hf Hf O Hf O O O O Hf Hf O O Hf O O O O O Hf O O O O Ge O Pm O O O Ge Ge O O O Ge O O O Pm Pm O Pm O", "tags": "1001100011101111001100100000111001101100011111010110100111100001110011001211212221112211222111111221212222212112122211212211211122122112211122211111111111111111111111", "positions_angstrom": [[3.357, 6.002, 10.79], [8.002, 7.991, 5.905], [7.133, 3.147, 7.276], [7.878, 6.693, 9.453], [1.143, 4.75, 9.904], [8.863, 3.274, 5.368], [6.727, 7.056, 5.519], [1.797, 2.548, 8.355], [2.885, 7.582, 12.797], [5.846, 4.604, 12.791], [1.18, 7.298, 10.332], [3.029, 1.208, 6.441], [0.772, 0.234, 14.05], [3.929, 7.362, 11.506], [1.294, 3.118, 9.812], [0.68, 8.906, 10.146], [7.755, 9.486, 5.244], [6.931, 1.698, 5.02], [6.209, 3.786, 11.47], [2.873, 6.861, 14.248], [6.109, 5.636, 7.652], [7.339, 0.576, 7.38], [8.468, 4.348, 8.98], [2.779, 5.827, 8.257], [5.842, 5.8, 6.064], [6.678, 1.872, 8.147], [9.803, 2.257, 7.824], [6.895, 0.259, 5.821], [3.372, 9.735, 9.433], [9.761, 8.702, 13.102], [0.237, 8.901, 17.808], [10.271, 7.116, 8.036], [10.006, 3.238, 6.506], [3.542, 1.463, 12.824], [5.107, 2.641, 11.085], [5.298, 10.439, 5.823], [7.729, 3.2, 11.594], [3.712, 1.824, 11.286], [10.113, 4.796, 6.952], [2.876, 5.554, 6.657], [8.895, 7.682, 8.695], [7.626, 1.94, 9.444], [4.19, 5.95, 14.553], [3.709, 0.585, 10.231], [10.331, 10.181, 12.812], [2.39, 2.715, 10.898], [8.03, 8.326, 7.49], [6.169, 4.75, 10.128], [1.516, 6.285, 6.072], [2.75, 7.709, 15.62], [1.017, 0.438, 15.641], [4.183, 9.732, 7.989], [6.441, 5.704, 15.659], [0.881, 2.665, 5.856], [4.234, 6.1, 5.934], [9.593, 8.748, 9.729], [0.751, 9.885, 11.434], [1.772, 9.532, 9.108], [2.127, 6.023, 9.742], [3.01, 3.944, 6.464], [10.464, 6.344, 6.613], [6.355, 4.455, 5.249], [4.367, 0.51, 7.027], [5.965, 9.392, 17.226], [10.259, 2.646, 10.197], [7.122, 5.307, 8.975], [2.219, 2.569, 6.775], [7.271, 3.165, 5.664], [8.997, 2.817, 9.175], [3.818, 8.506, 10.367], [9.401, 7.14, 5.606], [5.075, 1.674, 7.929], [4.073, 7.134, 20.409], [9.162, 9.942, 23.553], [7.002, 4.753, 19.904], [1.501, 9.494, 18.704], [5.661, 8.478, 22.159], [7.302, 3.158, 18.65], [2.162, 0.701, 21.973], [2.162, 3.227, 22.161], [7.412, 0.736, 23.928], [9.02, 5.753, 19.844], [1.477, 5.968, 14.458], [9.367, 1.006, 12.518], [7.411, 7.36, 22.449], [3.91, 5.986, 23.92], [0.383, 1.458, 20.213], [4.84, 5.675, 16.768], [2.162, 9.944, 23.554], [3.913, 8.794, 23.98], [9.16, 0.696, 21.97], [5.598, 0.532, 19.886], [5.574, 1.898, 18.469], [9.126, 1.616, 18.251], [8.503, 6.459, 18.109], [7.2, 9.854, 19.634], [7.392, 8.18, 18.337], [3.912, 0.736, 23.924], [2.162, 8.477, 22.162], [3.98, 9.992, 19.451], [5.662, 5.953, 21.968], [0.349, 2.867, 17.978], [3.912, 2.111, 22.453], [9.162, 3.222, 22.164], [5.662, 4.695, 23.549], [7.409, 3.546, 23.979], [3.91, 7.362, 22.451], [6.184, 6.412, 13.681], [7.411, 8.794, 23.976], [2.243, 0.595, 19.821], [3.833, 1.945, 20.35], [0.413, 3.543, 23.979], [5.974, 8.365, 14.559], [5.663, 9.945, 23.553], [9.163, 8.473, 22.161], [0.409, 5.984, 23.929], [9.009, 0.475, 19.798], [5.533, 4.188, 17.807], [9.165, 5.946, 21.968], [3.83, 3.275, 18.605], [2.156, 5.95, 21.97], [3.912, 3.545, 23.979], [7.733, 3.198, 16.701], [1.633, 5.919, 16.594], [0.411, 7.356, 22.454], [9.424, 9.15, 18.767], [2.365, 5.995, 19.827], [0.416, 6.668, 20.221], [0.412, 8.793, 23.98], [7.411, 5.987, 23.92], [2.268, 1.857, 18.272], [2.161, 4.694, 23.552], [7.41, 2.109, 22.454], [7.311, 7.168, 20.333], [0.232, 4.518, 16.762], [0.412, 2.108, 22.453], [5.662, 3.228, 22.158], [7.542, 0.41, 15.358], [3.22, 4.338, 16.67], [7.448, 1.843, 20.32], [5.664, 0.702, 21.972], [9.162, 4.693, 23.553], [0.41, 0.734, 23.924], [1.806, 4.26, 18.99], [10.119, 4.069, 12.801], [3.021, 6.623, 17.953], [6.914, 9.293, 15.659], [0.201, 9.824, 16.485], [10.175, 6.406, 12.619], [5.404, 7.255, 12.042], [5.386, 2.281, 15.327], [0.465, 7.375, 17.314], [7.101, 2.124, 15.407], [8.996, 2.742, 12.743], [0.628, 1.938, 16.147], [8.137, 2.96, 14.275], [8.204, 6.258, 13.706], [5.617, 6.016, 20.031], [2.648, 0.33, 15.851], [9.328, 3.964, 19.065], [8.113, 8.249, 16.409], [3.291, 2.432, 14.748], [3.613, 9.154, 17.21], [5.705, 6.839, 18.323], [8.652, 5.441, 15.903], [4.185, 4.767, 19.919]]}, "structure_after_r2SCAN": {"cell_angstrom": [10.5, 10.5, 29.0], "elements": "O Si O O O O O O O O O O O Si Si Si O O Si Si O O O O Si Si O Si Si O Si O Si O O O O Si O Si Si O O O Si O O O O O Si O O O O O O O Si O Si O Si O O Si Si Si Si O O O O Hf O O O Hf O O O Hf O O Hf O O Hf Hf O O Hf O O O O Hf O O O O Hf Hf O Hf O Hf Hf O Hf O O O Hf O O Hf O O Hf O O O Hf Hf O Hf O O O O Hf Hf O O Hf O O O O O Hf O O O O Ge O Pm O O O Ge Ge O O O Ge O O O Pm Pm O Pm O", "tags": "1001100011101111001100100000111001101100011111010110100111100001110011001211212221112211222111111221212222212112122211212211211122122112211122211111111111111111111111", "positions_angstrom": [[3.4, 5.912, 10.758], [8.002, 7.991, 5.905], [7.133, 3.147, 7.276], [7.878, 6.673, 9.437], [1.162, 4.691, 9.947], [8.863, 3.274, 5.368], [6.727, 7.056, 5.519], [1.797, 2.548, 8.355], [3.023, 7.471, 12.767], [5.853, 4.408, 12.733], [1.164, 7.191, 10.363], [3.029, 1.208, 6.441], [0.839, -0.208, 13.995], [4.041, 7.244, 11.464], [1.318, 3.062, 9.827], [0.708, 8.794, 10.118], [7.755, 9.486, 5.244], [6.931, 1.698, 5.02], [6.24, 3.625, 11.408], [2.874, 6.657, 14.148], [6.109, 5.636, 7.652], [7.339, 0.576, 7.38], [8.51, 4.343, 9.0], [2.779, 5.827, 8.257], [5.842, 5.8, 6.064], [6.678, 1.872, 8.147], [9.803, 2.257, 7.824], [6.895, 0.259, 5.821], [3.396, 9.637, 9.428], [9.82, 8.411, 12.893], [0.319, 8.255, 17.665], [10.271, 7.116, 8.036], [10.006, 3.238, 6.506], [3.559, 1.361, 12.813], [5.155, 2.471, 11.02], [5.298, 10.439, 5.823], [7.8, 3.089, 11.552], [3.726, 1.727, 11.284], [10.113, 4.796, 6.952], [2.876, 5.554, 6.657], [8.895, 7.682, 8.695], [7.643, 1.92, 9.428], [4.193, 5.803, 14.596], [3.661, 0.488, 10.237], [10.376, 9.917, 12.729], [2.425, 2.65, 10.895], [8.03, 8.326, 7.49], [6.205, 4.618, 10.086], [1.516, 6.285, 6.072], [2.502, 7.418, 15.506], [1.069, -0.17, 15.593], [4.183, 9.732, 7.989], [6.516, 5.196, 15.51], [0.881, 2.665, 5.856], [4.234, 6.1, 5.934], [9.614, 8.736, 9.716], [0.825, 9.792, 11.379], [1.813, 9.366, 9.068], [2.147, 5.959, 9.751], [3.01, 3.944, 6.464], [10.464, 6.344, 6.613], [6.355, 4.455, 5.249], [4.367, 0.51, 7.027], [5.956, 8.825, 17.185], [10.273, 2.607, 10.223], [7.135, 5.277, 8.962], [2.219, 2.569, 6.775], [7.271, 3.165, 5.664], [9.014, 2.8, 9.184], [3.906, 8.412, 10.346], [9.401, 7.14, 5.606], [5.075, 1.674, 7.929], [4.152, 6.476, 20.237], [9.248, 9.212, 23.39], [7.078, 4.099, 19.743], [1.627, 8.846, 18.5], [5.748, 7.749, 21.997], [7.397, 2.518, 18.541], [2.248, -0.028, 21.81], [2.249, 2.497, 21.998], [7.498, 0.006, 23.766], [9.114, 5.16, 19.629], [1.522, 5.656, 14.161], [9.408, 0.763, 12.515], [7.497, 6.63, 22.286], [3.996, 5.257, 23.758], [0.472, 0.766, 20.094], [4.916, 5.045, 16.611], [2.248, 9.214, 23.391], [3.999, 8.065, 23.818], [9.246, -0.034, 21.807], [5.701, -0.18, 19.7], [5.696, 1.253, 18.357], [9.233, 1.007, 18.115], [8.562, 5.796, 17.878], [7.31, 9.172, 19.496], [7.468, 7.513, 18.173], [3.998, 0.006, 23.761], [2.248, 7.747, 21.999], [4.044, 9.342, 19.281], [5.749, 5.223, 21.805], [0.435, 2.338, 17.826], [3.998, 1.382, 22.291], [9.248, 2.492, 22.002], [5.748, 3.966, 23.387], [7.495, 2.816, 23.816], [3.996, 6.633, 22.288], [6.252, 6.166, 13.646], [7.497, 8.064, 23.813], [2.323, -0.057, 19.65], [3.925, 1.272, 20.19], [0.499, 2.813, 23.816], [5.975, 8.064, 14.494], [5.749, 9.215, 23.39], [9.25, 7.744, 21.998], [0.495, 5.254, 23.766], [9.107, -0.176, 19.631], [5.56, 3.524, 17.645], [9.251, 5.216, 21.806], [3.931, 2.611, 18.511], [2.242, 5.221, 21.808], [3.998, 2.816, 23.816], [7.817, 2.623, 16.586], [1.694, 5.367, 16.312], [0.497, 6.627, 22.292], [9.546, 8.488, 18.674], [2.448, 5.396, 19.628], [0.515, 6.036, 20.078], [0.498, 8.063, 23.818], [7.497, 5.257, 23.758], [2.341, 1.26, 18.146], [2.248, 3.965, 23.39], [7.497, 1.379, 22.292], [7.414, 6.491, 20.174], [0.277, 3.977, 16.55], [0.498, 1.378, 22.29], [5.748, 2.499, 21.996], [7.621, -0.056, 15.317], [3.232, 3.76, 16.364], [7.538, 1.161, 20.171], [5.75, -0.027, 21.809], [9.248, 3.964, 23.39], [0.496, 0.004, 23.762], [1.91, 3.66, 18.801], [9.97, 3.779, 13.233], [3.121, 6.024, 17.697], [6.944, 8.864, 15.648], [0.198, 9.228, 16.375], [10.203, 6.191, 12.615], [5.515, 7.048, 11.979], [5.324, 1.64, 15.405], [0.542, 6.722, 17.224], [7.024, 1.578, 15.363], [8.939, 2.459, 12.746], [0.743, 1.366, 16.052], [7.852, 2.526, 14.149], [8.266, 5.974, 13.622], [5.699, 5.344, 19.867], [2.692, -0.306, 15.839], [9.431, 3.345, 18.946], [8.174, 7.824, 16.313], [3.224, 1.785, 14.889], [3.664, 8.48, 17.108], [5.781, 6.177, 18.179], [8.687, 4.544, 15.476], [4.251, 4.119, 19.774]]}, "notes_on_the_results": {"known_limit": "Where our DFT code holds a lanthanide's 4f shell in the core, it uses pslibrary's PAW files with an added f projector. That projector was set by agreement with VASP, so a repeat in VASP isn't wholly independent. "}, "run_times": ["melt and quench of 2 cells with the learned potential PET-MAD, 64 runs (166 atoms): 2,229 to 7,440 s each on 4 vCPUs (AMD EPYC, Intel Xeon).", "r²SCAN relaxation in our DFT code, 127 runs (166 atoms): 146 to 2,264 s each on 16 vCPUs (AMD EPYC, Intel Xeon).", "HSE06 single point in our DFT code, 4 runs (166 atoms): 524 to 1,050 s each on 16 vCPUs (AMD EPYC, Intel Xeon)."]}